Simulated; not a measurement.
{"formula": "BaAg2SiSe4", "space_group": "I-42m", "property": "orbital make-up of the electronic states", "method": {"name": "r²SCAN+rVV10, with Löwdin's projections of the states", "program": "our DFT code", "known_error": "In our tests on 61 crystals, our DFT code and VASP agreed within 0.05 eV on a centre and 1 point on a share nine times in ten, but another choice of orbitals often changes a share by 10 to 60% of itself, and typically moves a centre by 0.1 eV, or by 0.3 for an early metal's d and 0.7 for a metal's p."}, "notes": ["Our DFT code projects the states on free atoms' orbitals, made orthogonal by Löwdin's method, and our own script averages over energy, so counts and shares are approximate.", "A shell's centre is the mean energy of the middle 80% of its filled states, over all its element's atoms, and its marks are the means around their 10% and 90% points. Its count includes its share of the bonds, so a formally empty shell has one too.", "Energies are from the valence-band top, and states are counted down to −12 eV, or −17 for Ba 5p, Si 3p and Se 4p. A shell may have gaps between its marks, so its centre is a mean and needn't be a level. Weight in a distant band can pull a mark far out, and the centre too.", "The shares of the highest filled and the lowest empty state are means over any states that are degenerate with them. Those within 0.3 eV can differ, since a flatter band nearby can outweigh that state.", "The empty d shell of Ba is projected on for the shares, and not for the counts.", "The d shell of Ba is wide enough to take in part of the neighbours' states, so its weight in the filled states can be too high.", "These states are calculated without spin–orbit coupling, which would split Ba 5p and Se 4p.", "The remaining notes are on the crystal's structure and ground state.", "r²SCAN+rVV10 puts Cu's and Ag's filled d levels too high, so such a compound's gap is typically 0.6 to 1.1 eV too narrow, and can close."], "caution": "Some of these results are doubtful; see the notes after them.", "structure": {"cell": {"a": 7.073, "c": 8.221}, "sites": [["Ag", "4d", 0, 0.5, 0.25], ["Ba", "2a", 0, 0, 0], ["Si", "2b", 0, 0, 0.5], ["Se", "8i", 0.1887, 0.1887, 0.3458]], "relaxed_in": "r²SCAN+rVV10", "starting_structure": "a calculated one from the Open Quantum Materials Database"}, "values": {"filled_shells": {"Ag 4d": {"electrons_per_atom": 9.9, "centre_eV": -4.16, "lower_mark_eV": -5.2, "upper_mark_eV": -2.6}, "Ba 5p": {"electrons_per_atom": 6.0, "centre_eV": -13.64, "lower_mark_eV": -14.3, "upper_mark_eV": -13.1}, "Si 3p": {"electrons_per_atom": 2.3, "centre_eV": null, "lower_mark_eV": null, "upper_mark_eV": -3.2}, "Se 4p": {"electrons_per_atom": 4.8, "centre_eV": -3.49, "lower_mark_eV": -6.2, "upper_mark_eV": -1.4}}, "shares_within_0.3_eV_of_the_valence_band_top_percent": {"Se 4p": 73, "Ag 4d": 23, "Si 3p": 1, "the rest": 3}, "shares_within_0.3_eV_of_the_conduction_band_bottom_percent": {"Se 4p": 7, "Ba 5d": 3, "Ag 4d": 1, "the rest": 89}, "shares_of_the_highest_filled_state_percent": {"Se 4p": 75, "Ag 4d": 23, "the rest": 2}, "shares_of_the_lowest_empty_state_percent": {"Ba 5d": 3, "Se 4p": 1, "Ag 4d": 1, "the rest": 95}}, "ground_state": {"method": "r²SCAN+rVV10", "program": "our DFT code", "energy_above_hull_meV_per_atom": 0, "magnetic_order": "none"}, "notes_on_the_results": {"notes": ["Part of Si 3p lies far down, among the s bands, which pull its lower mark down to −14.0 eV, and can pull its centre too, which comes out at −7.13 eV, so neither is given as a value.", "The highest energy at which Ba 5p holds most of the states is −12.94 eV, and the next band begins 4.60 eV above that.", "The rest of the states lies in shells that aren't named, such as most elements' outer s, or in no orbital, as between the atoms. At the conduction-band bottom it is so large that the named shells are a poor description. Most metals' empty p shells aren't projected on, so their neighbours' counts and shares take in part of that weight."]}, "run_times": {"this_property": ["Our DFT code, r²SCAN+rVV10 single point with density of states, 2 runs (8 atoms, 6×6×6 k-mesh, 11×11×11 k-mesh for the density of states): 21 to 29 s each on 16 vCPUs.", "Of these, the runs added for the analysis of the shells used 7.7 vCPU-minutes.", "Of these, the runs added for the analysis of the band edges used 5.6 vCPU-minutes."]}}